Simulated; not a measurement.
{"formula": "HfO2", "space_group": "Pbca", "property": "point defect", "of": {"defect": "Ta on Hf's site"}, "method": {"name": "r²SCAN supercell at one k-point, searched from several starting structures in PBEsol, relaxed in VASP, given its energies by single points in our DFT code, corrected for its size, and set against HSE06's band edges, with VASP's changes of energy in a larger supercell of 192 atoms", "program": "VASP 6.6.1 for the supercells' structures, with our DFT code for their energies, our DFT code for the band edges and the permittivity, and pydefect 0.10.1 for the correction", "known_error": "Twenty donors' levels were 0.15 eV from measured ones on average, but the seven deeper than 0.1 eV were 0.4 off and the worst 1.4; formation energies were 0.5 eV off for Schottky and Frenkel pairs, nearly all in halides, and a like calculation of neutral oxygen vacancies was 0.8 eV off; those tests had no larger supercell. All those tests but the oxygen vacancies' had VASP's energies for the supercells, and not our DFT code's. The cells weren't relaxed again in our DFT code, which would usually change the energies only slightly. A capture's relaxation and emission peak are more sensitive to that."}, "notes": ["Charges from +1 to −1 were calculated, in a supercell of 96 atoms whose images lie 10.5 Å apart. There, at one mean-value k-point, away from Γ, VASP relaxed 20 defect structures with PBEsol, and then, with r²SCAN, the best at each charge that the defect held. A relaxation stops, often at its first step in the second functional, once it is predicted to gain under 4 meV more in the first or 8 meV in the second, and that gain is counted. One that runs out of steps may have up to 50 meV left. The size correction (after Kumagai and Oba) uses a static permittivity of 19 to 23 by axis.", "Where Ta has a partly filled d or f shell, its levels are less sure, since r²SCAN misplaces such a shell.", "Each charge's spin was chosen in PBEsol, at a k-point that splits degenerate levels, so a higher one may be the true one. Only the nearest neighbours are listed, so longer bonds may be left out. HSE06 often makes so wide a gap too narrow, by a few tenths of an eV or, in the widest, by over 2 eV, so levels may lie further from one edge or both than is given, and one just inside the true gap may be missed. The edges' error also passes into the formation energies of charged states, and of those with a shallow or localised carrier.", "The remaining notes are on the crystal's structure and ground state.", "The measured crystal that matches it was made under high pressure, and may be only metastable at normal pressure.", "A real form can lie above another if it is made at high pressure or temperature. DFT can also misrank two forms, as r²SCAN puts rutile above anatase, and hcp Co above bcc.", "The gap in r²SCAN is typically 20 to 30% too narrow, by our tests."], "structure": {"cell": {"a": 5.063, "b": 10.012, "c": 5.23}, "sites": [["Hf", "8c", 0.2453, 0.1155, 0.0351], ["O", "8c", 0.0023, 0.0229, 0.7385], ["O", "8c", 0.1275, 0.7102, 0.3742]], "relaxed_in": "r²SCAN", "starting_structure": "a measured one from the Crystallography Open Database"}, "values": {"host_band_gap_eV": 5.97, "stable_charges": [1, 0, -1], "transition_levels": [{"charges": "+1/0", "above_valence_band_eV": 4.76, "below_conduction_band_eV": 1.21}, {"charges": "0/-1", "above_valence_band_eV": 5.13, "below_conduction_band_eV": 0.83}], "formation_energy_with_fermi_level_at_valence_band_top_eV": {"+1": -3.9, "0": 0.85, "-1": 5.99}, "formation_energy_with_fermi_level_in_mid_gap_eV": -0.92, "growth_for_these_energies": {"favours_the_defect": "most", "chemical_potentials_from_elements_at_0_K_eV": {"Ta": -0.11, "Hf": -2.79}, "in_equilibrium_with": ["solid Ta₄O₅ (structure by analogy)", "solid Ta₂O₅ (structure by analogy)"]}, "unpaired_electrons": {"+1": 0, "0": 1, "-1": 2}, "capture_of_a_carrier": {"charge_before": 0, "captures": "hole", "zero_phonon_line_eV": 4.76, "relaxation_energy_eV": 0.83, "mean_phonon_energy_meV": 77, "huang_rhys_factor": 10.7, "classical_barrier_to_nonradiative_capture_eV": 4.66, "emission_peak_if_radiative_eV": 3.93, "emission_width_at_300_K_eV": 0.63}}, "ground_state": {"method": "r²SCAN", "program": "our DFT code", "energy_above_hull_meV_per_atom": 15, "magnetic_order": "none"}, "notes_on_the_results": {"notes": ["Aligned by the mean electrostatic potential, HSE06's valence-band top lies 0.72 eV below r²SCAN's, and its conduction-band bottom 0.46 eV above r²SCAN's, whose gap is 4.79 eV with the supercell's settings. These values leave out spin–orbit coupling, which hardly changes the ground state's gap. Unless it is said below, a deep level stays put while those edges move, so its depth changes by that edge's shift.", "The formation energies and levels are from single points in our DFT code with r²SCAN, at the same k-point, on the structures that VASP relaxed: the perfect cell's and the defect's at charges of +1, 0 and −1. The elements' energies are our DFT code's too, as the chemical potentials are. The structures, the spins, the orbitals that decide which states count, the changes in the larger supercell and the relaxation that follows a capture are VASP's. So are r²SCAN's own gap and band edges above, and the energy by which the perfect crystal traps a carrier, which therefore compares only roughly with the energies here.", "With r²SCAN, VASP also relaxed the states that are stable or nearly so in a larger supercell, of 192 atoms whose images lie 14.2 Å apart, and corrected them likewise. That changed their energies by 0.00 eV at +1, 0.00 eV at 0 and 0.00 eV at −1. The results include those changes, while the structures, the relaxation that follows a capture and any other state's energy are the first cell's. Counting from the valence-band top, the first cell alone gave (+1/0) at 4.76 eV; (0/−1) at 5.14 eV.", "At a charge of +1, it has 7 O at 1.94 to 2.16 Å, where Hf had 7 O at 2.04 to 2.21 Å. At a charge of 0, with one unpaired electron and 82% of the atoms' spin on one Ta, it has 7 O at 2.03 to 2.17 Å, where Hf had 7 O at 2.04 to 2.21 Å. At a charge of −1, with two unpaired electrons and 77% of the atoms' spin on one Ta, it has 7 O at 2.11 to 2.23 Å, where Hf had 7 O at 2.04 to 2.21 Å.", "At a charge of 0 the defect can capture a hole from the valence-band top, which frees 4.76 eV. The atoms then move, by 1.3 amu^½ Å in mass-weighted distance, and give 0.83 eV to phonons, so the emission peaks at 3.93 eV. Of that relaxation, 0.31 eV is the correction for the cell's size, mostly for the ions' polarisation beyond it. The motion and its forces are only those within the cell. By the forces that set off that motion, the phonons' mean energy is 77 meV, and so the Huang–Rhys factor is 11. That makes the band 0.60 eV wide at half its height in the cold, and 0.63 eV at 300 K. The two states' parabolas cross 4.7 eV up, which is the classical barrier to capture without light. Any error in HSE06's gap passes into these energies. Stiff modes rule the phonons' mean energy, so the Huang–Rhys factor is a lower bound. The hole is taken from its band's edge, though by this method it first traps itself in this crystal, by 0.63 eV, which would lower the zero-phonon line by as much. In our tests in GaN, this method's emission peaks were 0.15 to 0.9 eV too low.", "O₂ is taken as no richer than at 1000 K and 1 bar, and all else is at 0 K. With the Fermi level less than 3.90 eV above the valence-band top its energy is below zero, so it would form until it had pushed the Fermi level back.", "The remaining notes are on the crystal's structure and ground state.", "The crystal lies 15 meV per atom above another structure of this formula, a measured one (COD 1528988) in space group P2_1/c."]}, "run_times": {"this_property": ["Our DFT code, r²SCAN single point, 5 runs: from 27 s (24 atoms, 48 k-points) to 2.5 min (96 atoms, 1 k-point, charged cell) on 4 vCPUs, summing to 8.2 min.", "Our DFT code, HSE06 single point with band energies (24 atoms, 18 k-points, bands at 8 k-points): 4.3 min on 16 vCPUs (Intel Xeon).", "Our DFT code, r²SCAN single point with band energies (24 atoms, 64 k-points, bands at 4 k-points): 20 s on 4 vCPUs (AMD EPYC).", "Our DFT code, r²SCAN DFPT Γ-point phonons, permittivity and Born charges with their ground state (24 atoms, 48 k-points, further k-points of its own for the field's response): 2.5 min on 4 vCPUs (AMD EPYC 9R05).", "pydefect, finite-size charge corrections, 24 runs: 2 to 3 s each on 4 vCPUs, summing to 66 s.", "Its runs, timed or not, include those on the perfect crystal, and any on an element, but not those behind its hull of competing phases."]}}